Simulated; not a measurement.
{"formula": "V3Ni4Si4", "space_group": "Immm", "property": "electric field gradients and quadrupole couplings", "method": {"name": "r²SCAN", "program": "our DFT code", "known_error": "In our tests on 74 crystals, none a known magnet or with a U, 83 quadrupole couplings lay typically 10% from the measured ones, but small ones can be far off, and in four salts with nearly degenerate d orbitals Fe's Mössbauer splittings were mostly 1.6 to 3 times too large."}, "notes": ["The gradients are for atoms at rest. Vzz is the tensor's principal value of largest size. A coupling is the size of eQVzz/h, for the isotope's tabulated quadrupole moment Q (Stone, IAEA, INDC(NDS)-0833, 2021). A site's number counts its element's sites in the structure's order.", "The gradient at Ni is less sure than the known error says. In our repeats of gradients over 0.3 × 10²¹ V/m² that passed our other checks, our DFT code's and VASP's sizes differed by over a quarter at 17 of 48 sites of Ni and 12 of 44 of Ir, against 4% of all others.", "The gradients are those of the magnetic state, whose order, uneven filling of the orbitals or slight distortion can give a site a gradient or an asymmetry that the structure's symmetry forbids. Where it makes a site's atoms differ, the largest is given. An NQR line leaves out the hyperfine field of that order, which would split it.", "The remaining notes are on the crystal's structure and ground state.", "r²SCAN can give a metal moments that are too large, or that the real one lacks, and can choose the wrong order."], "caution": "Some of these results are doubtful; see the notes after them.", "values": {"sites": {"V1": {"Vzz_1e21_V_per_m2": -0.82, "asymmetry": 0.59, "Vzz_axis": "at 32° to its shortest bond (to Si)", "isotope": "51V", "quadrupole_coupling_size_MHz": 1.03, "highest_NQR_line_MHz": 0.213}, "V2": {"Vzz_1e21_V_per_m2": 1.52, "asymmetry": 0.48, "Vzz_axis": "along b", "isotope": "51V", "quadrupole_coupling_size_MHz": 1.91, "highest_NQR_line_MHz": 0.399}, "Ni": {"Vzz_1e21_V_per_m2": 2.42, "asymmetry": 0.65, "isotope": "61Ni", "quadrupole_coupling_size_MHz": 9.5, "highest_NQR_line_MHz": 5.07}, "Si1": {"Vzz_1e21_V_per_m2": -3.24, "asymmetry": 0.63}, "Si2": {"Vzz_1e21_V_per_m2": -2.67, "asymmetry": 0.86}}}, "structure": {"cell": {"a": 3.616, "b": 6.351, "c": 11.891}, "sites": [["V", "2a", 0, 0, 0], ["V", "4j", 0.5, 0, 0.3789], ["Ni", "8l", 0, 0.3049, 0.3249], ["Si", "4h", 0, 0.188, 0.5], ["Si", "4i", 0, 0, 0.2228]], "relaxed_in": "r²SCAN", "starting_structure": "a calculated one from the Alexandria database"}, "ground_state": {"method": "r²SCAN", "program": "our DFT code", "energy_above_hull_meV_per_atom": 54, "magnetic_order": "antiferromagnetic"}, "notes_on_the_results": {"notes": ["By Löwdin's projections, V1's d orbitals hold 3.93 electrons, and dxy + dx²−y² − (dxz + dyz)/2 − dz² is −0.02, with z along the axis of Vzz; V2's d orbitals hold 3.99 electrons, and dxy + dx²−y² − (dxz + dyz)/2 − dz² is +0.03, with z along the axis of Vzz. These counts move charge from anions to cations, so they compare only between sites with like neighbours, and to about 0.03 electron. A positive imbalance makes Vzz more positive, but uneven p orbitals, which aren't counted, often outweigh it.", "At Ni, Si1 and Si2, a coarser mesh of k-points may change the gradient by up to a quarter, or by 0.04 × 10²¹ V/m² where it is small.", "Where the asymmetry is near 1, Vzz's sign and axis say little.", "The remaining notes are on the crystal's structure and ground state.", "In its magnetic order, a distortion strains the crystal by up to 0.7% and shifts atoms by up to 0.01 Å, which is averaged out in the structure that is given."]}, "run_times": {"this_property": ["Our DFT code, r²SCAN single point with electric field gradients, 2 runs (22 atoms, spin-polarised): 57 s (360 k-points) and 2.1 min (768 k-points) on 16 vCPUs (AMD EPYC).", "Our DFT code, r²SCAN single point (22 atoms, 360 k-points, spin-polarised): 79 s on 16 vCPUs (AMD EPYC).", "Together these used 70 vCPU-minutes."]}}